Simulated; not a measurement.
{"formula": "BaCu2Sb3", "space_group": "I4/mmm", "property": "optical response and colour of a metal", "method": {"name": "r²SCAN+rVV10", "program": "dft", "known_error": "In our tests on 21 metals, its reflectance near 633 nm missed the measured one by 4 percentage points in the median, but by 19 to 28 in copper, TiN and AuAl₂, and in an earlier test by 38 in VN."}, "notes": ["The spectrum is that of independent particles, without local fields or spin–orbit coupling. The free electrons' damping isn't calculated, but taken as 0.1 eV. The transitions between bands are smeared by 0.1 eV, and their lifetimes, which would smooth peaks and dips, are left out.", "A reflectance is a flat surface's at normal incidence, and the colour is that of its mirror reflection in daylight. They and ε are means over polarisations. The film is free-standing and has that mean ε, and the sunlight is AM1.5G. The sphere is far smaller than the wavelength, and a value for a range is a mean over photon energy.", "r²SCAN+rVV10 puts the filled d bands of Cu too high, so any transitions from them begin too low, in a true metal by some tenths of an eV.", "The lowest plasmon is taken as the first energy at which ε₁ rises through zero with an ε₂ under 2, or under 5 if that zero is sharp. The strongest peak of energy loss can lie far higher. Over 8 eV ε₁ often grazes zero, so the plasmon can be many eV wide, and another zero could have counted. Its energy hasn't been tested against measurement."], "values": {"unscreened_plasma_energy_of_free_electrons_eV": 5.39, "least_unscreened_plasma_energy_over_polarisations_eV": 1.0, "polarisation_of_plasmon_and_onset": "across c", "lowest_plasmon_eV": 12.7, "interband_onset_eV": null, "reflectance_percent": {"450 nm": 45, "550 nm": 53, "633 nm": 53, "650 nm": 55}, "permittivity_at_633_nm": {"ε1": -2.0, "ε2": 16}, "interband_ε2": {"0.5 eV": 27, "0.75 eV": 19, "1 eV": 19, "1.25 eV": 17, "1.5 eV": 17, "2 eV": 15, "3 eV": 9.5, "5 eV": 8.2}, "plasmonic_quality_−ε1/ε2_at_633_nm": 0.13, "colour_CIELAB": {"L*": 77, "a*": -3, "b*": 7, "C*": 8}, "sunlight_absorbed_by_an_opaque_piece_percent": 39, "daylight_through_a_10_nm_film_percent": 30, "width_of_hyperbolic_range_eV": 0.47, "absorption_of_a_small_sphere_in_water_um2_per_um3": {"400 to 700 nm": 22, "700 to 1350 nm": 5.8}, "mean_interband_ε2_from_800_to_2500_nm": 19}, "structure": {"cell": {"a": 4.762, "c": 26.041}, "sites": [["Ba", "4e", 0, 0, 0.1558], ["Cu", "4d", 0, 0.5, 0.25], ["Cu", "4e", 0, 0, 0.4007], ["Sb", "4e", 0, 0, 0.3011], ["Sb", "8g", 0, 0.5, 0.054]], "relaxed_in": "r²SCAN+rVV10", "starting_structure": "a calculated one from the Alexandria database"}, "ground_state": {"method": "r²SCAN+rVV10", "program": "dft", "energy_above_hull_meV_per_atom": 78, "magnetic_order": "none"}, "notes_on_the_results": {"notes": ["The free electrons' plasma energy is 5.39 eV (6.6 across c and 1.0 along c). The plasmon is given for light polarised across c, where the crystal conducts best. With the transitions between bands, the lowest plasmon lies at 12.70 eV, where that polarisation's ε₁ rises through zero and ε₂, with the free electrons' part, is 0.72.", "Up to 8 eV, the mean ε₂ of the transitions between bands has a local peak of 11 at 3.4 eV. For light polarised across c, the ε₂ of the transitions between bands is already over 1 at 0.3 eV, the lowest energy that is looked at, so no onset is given. A clear window, in which it stays under 1 just above the plasmon, is looked for only where the plasmon lies under 5 eV.", "At 633 nm, by axis, ε is −3.5 + 11i across c and 0.79 + 26i along c. Depending on the polarisation, it reflects 51% across c and 57% along c, a contrast of 6 points.", "The absorption of a small sphere of it in water has no strong, clear peak between 0.5 and 5 eV, but rises to 67 μm² per μm³ by 5 eV. The sphere's plasmon needs ε₁ near −3.5 and a small ε₂.", "From 0.3 eV, the lowest energy that is looked at, to 0.77 eV the crystal is hyperbolic: ε₁ is negative for one polarisation and positive for another, and in both larger in size than ε₂. The loss matters least at 0.44 eV, where ε is −223 + 88i across c and 37 + 20i along c. Its upper end is set by the positive ε₁, and just beyond it ε is 35 + 35i along c."]}, "run_times": {"this_property": ["r²SCAN+rVV10 single point with independent-particle optics (12 atoms, 243 k-points, 188 bands, k·p interpolation between the k-points): 4.2 min on 4 vCPUs (Intel Xeon)."]}}